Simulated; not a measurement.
{"formula": "C12H8O10P2W2", "space_group": "P-1", "property": "relaxed structure and formation energy", "method": {"name": "r²SCAN+rVV10", "program": "dft", "known_error": "On molecular and organic crystals with hydrogen in our tests, none with a Hubbard U, it put 14 formation energies 0.1 eV per atom below their measured enthalpies, and made volumes 5% too small, on average. Its competing phases and elements may have used any of our builds. Put on one zero, their energies agreed within 0.13 meV per atom in nine of ten, but about one magnetic run in fifty ended in another state."}, "notes": ["The values with spin–orbit coupling rest on a further run, with no atom moved. All the others leave it out.", "The hull is built from a list of measured and predicted phases of these elements, in the same method. Most of those were relaxed by a learned potential and then loosely by DFT, which in a few left the potential's cell as it was.", "In our tests the cohesive energies of 22 transition metals missed by 0.4 eV per atom on average, and a compound carries its elements' errors in proportion.", "The formation energy leaves out zero-point energy, which matters with so much hydrogen.", "The cohesive energy is relative to free atoms, and not to free molecules.", "An organic compound can lie far above the hull and still keep, since its bonds change only over high barriers.", "The groups are judged by their atoms' distances, and leave out bonds to metals.", "A label such as H1 counts that element's sites, in the structure's order.", "The formation energy is relative to bcc W, H₂ molecules, graphite, black P (measured enthalpies usually start from red P or else from white P, which lies higher) and O₂ molecules.", "Our list of phases has no other structure of this formula, so none was compared.", "In a crystal of molecules, the gap in r²SCAN+rVV10 was typically 35 to 45% narrower than by G₀W₀ in our tests."], "values": {"formation_energy_eV_per_atom": -0.541, "energy_above_hull_meV_per_atom": 490, "cohesive_energy_eV_per_atom": 5.35, "band_gap_eV": 2.95, "gap_is_direct": false, "least_direct_gap_eV": 3.01, "density_g_per_cm3": 2.68, "volume_Å3_per_atom": 13.53, "magnetic_order": "none", "formation_energy_with_spin_orbit_eV_per_atom": -0.536, "band_gap_with_spin_orbit_eV": 2.91, "least_direct_gap_with_spin_orbit_eV": 2.97, "covalent_groups_of_non_metals_per_formula_unit": {"C2H8P2": 1, "CO": 10}, "dimensions_of_bonding": 0, "is_polar": false, "nearest_neighbours_Å": {"H–C": 1.09, "C–O": 1.15, "H–P": 1.41, "W–C": 2.0}, "neighbours": {"W": "5 C at 2.00 to 2.05 Å and 1 P at 2.51 Å [WC₅P octahedron]", "H1, H3 and H4": "1 C at 1.09 Å", "H2": "1 P at 1.41 Å", "C1, C2, C3, C4 and C6": "1 O at 1.15 Å and 1 W at 2.00 to 2.05 Å (O–C–W 178 to 180°)", "C5": "3 H at 1.09 Å and 1 P at 1.82 Å", "P": "1 H at 1.41 Å, 1 C at 1.82 Å, 1 P at 2.21 Å (C–P–P 103°) and 1 W at 2.51 Å", "O1, O2, O3, O4 and O5": "1 C at 1.15 Å"}, "lowest_mixture_of_other_formulas": [{"formula": "WPO5", "space_group": "Pnma", "share_of_atoms": 0.412, "formation_energy_eV_per_atom": -2.32, "structure_is_from": "the Materials Project"}, {"formula": "CH4", "space_group": "I-43m", "share_of_atoms": 0.294, "formation_energy_eV_per_atom": -0.258, "structure_is_from": "the Materials Project"}, {"formula": "C", "share_of_atoms": 0.294}], "energy_above_that_mixture_meV_per_atom": 490}, "measured": ["Measured at 103 K: a = 6.618 Å, b = 8.044 Å, c = 9.546 Å, α = 83.89°, β = 75.27° and γ = 75.04° (Duffy et al., Organometallics, 2012; COD 4077900). The relaxed volume is 3.0% smaller. In the measured cell, the relaxed fractional coordinates put every atom but H within 0.06 Å of its measured place, and every H within 0.17 Å. A measured place of H is often rough, above all where it was found with X-rays, which hardly see H and put it too near the atom that it is bonded to.", "Measured: volume 13.95 Å³/atom (103 K, diffraction)."], "structure": {"cell": {"a": 6.532, "b": 7.984, "c": 9.435, "alpha": 83.49, "beta": 75.37, "gamma": 75.43}, "sites": [["W", "2i", 0.1961, 0.2049, 0.2786], ["H", "2i", 0.2709, 0.7547, -0.0065], ["H", "2i", 0.2901, 0.1572, 0.9152], ["H", "2i", 0.2973, 0.7834, 0.1722], ["H", "2i", 0.4701, 0.6066, 0.0721], ["C", "2i", 0.0282, 0.9159, 0.7495], ["C", "2i", 0.0208, 0.2737, 0.4782], ["C", "2i", 0.0336, 0.4315, 0.1956], ["C", "2i", 0.3628, 0.9811, 0.3652], ["C", "2i", 0.385, 0.7422, 0.0629], ["C", "2i", 0.4227, 0.3297, 0.3015], ["P", "2i", 0.4108, 0.1351, 0.0231], ["O", "2i", 0.0593, 0.4391, 0.8479], ["O", "2i", 0.081, 0.683, 0.4077], ["O", "2i", 0.1566, 0.9822, 0.7674], ["O", "2i", 0.4568, 0.8562, 0.4141], ["O", "2i", 0.4523, 0.5979, 0.6863]], "relaxed_in": "r²SCAN+rVV10", "before_relaxation": {"source": "a measured one from the Crystallography Open Database", "space_group": "P-1", "cell": {"a": 6.618, "b": 8.044, "c": 9.546, "alpha": 83.89, "beta": 75.27, "gamma": 75.04}, "sites": [["W", "2i", 0.1993, 0.2046, 0.2759], ["H", "2i", 0.2809, 0.7636, 0.0034], ["H", "2i", 0.294, 0.157, 0.929], ["H", "2i", 0.3181, 0.7855, 0.159], ["H", "2i", 0.4588, 0.6226, 0.0665], ["C", "2i", 0.0219, 0.9156, 0.7515], ["C", "2i", 0.0239, 0.2716, 0.4754], ["C", "2i", 0.0341, 0.4304, 0.196], ["C", "2i", 0.3656, 0.9819, 0.3618], ["C", "2i", 0.3886, 0.7456, 0.061], ["C", "2i", 0.42, 0.3306, 0.3017], ["P", "2i", 0.4104, 0.1338, 0.0243], ["O", "2i", 0.06, 0.4427, 0.8453], ["O", "2i", 0.0777, 0.6879, 0.412], ["O", "2i", 0.1482, 0.9807, 0.7683], ["O", "2i", 0.4573, 0.8602, 0.4105], ["O", "2i", 0.4603, 0.5976, 0.6829]]}}, "notes_on_the_results": {"notes": ["DFT reaches this structure both by itself and after a learned potential has taken the relaxation's first steps. No distortion of lower symmetry was looked for, except any that an order of spins or orbitals brings, so the crystal may be unstable against one.", "The strongest bonds, judged by their lengths, form separate W₂H₈C₁₂P₂O₁₀ groups, and the shortest contact between those is H–H at 2.20 Å. Between atoms other than H it is O–O at 2.99 Å.", "No moments survive from a start with parallel spins.", "The band gap is indirect, from the zone-boundary point k = (0.5, 0.5, 0) to a point near k = (0.24, 0.04, −0.26). The least direct gap lies at the zone-boundary point k = (0.5, 0.5, 0). Here k is in the reciprocal axes of the conventional cell."]}, "run_times": {"relaxation_and_ground_state": ["The learned potential PET-MAD, first guess at the structure, which DFT may not use (34 atoms): 33 s on 4 vCPUs (AMD EPYC).", "r²SCAN+rVV10 single point, 3 runs (34 atoms): from 4 s (18 k-points) to 11 s (24 k-points, spin-polarised) on 16 vCPUs (AMD EPYC), summing to 26 s.", "r²SCAN+rVV10 relaxation, 4 runs (34 atoms): from 12 s (12 k-points, 7 steps) to 29 s (24 k-points, 12 steps) on 16 vCPUs (AMD EPYC), summing to 72 s.", "r²SCAN+rVV10 single point with band energies, 2 runs (34 atoms, 24 k-points): 8 s (bands at 46 k-points) and 11 s (bands at 117 k-points) on 16 vCPUs (AMD EPYC).", "r²SCAN+rVV10+SOC single point with band energies (34 atoms, 18 k-points, bands at 14 k-points): 25 s on 16 vCPUs (AMD EPYC).", "Together these used 40 vCPU-minutes."]}}